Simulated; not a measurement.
{"material": "amorphous Sb₃₇Ge₁₄S₄₉", "nominal_atomic_percent": {"Ge": 14.0, "S": 49.0, "Sb": 37.0}, "how_its_cells_were_made": "A learned potential (a NEP) cooled 6 melts of about 100 atoms (starting temperature 1200 K) at 0.7 K/ps, under 0.3 GPa, and another, PET-MAD, annealed them. VASP, in r²SCAN+rVV10 without spin, then relaxed each glass's atoms and volume at 0 K. The melts were cooled under a load, which was chosen to bring six trial glasses near their measured densities. So fast a quench leaves more disorder than a real glass has, and the composition may really crystallise or unmix.", "cell": "Number 3 of 6. One cell's values scatter about the glass's.", "atoms_in_the_cell": {"Ge": 14, "S": 48, "Sb": 36}, "structure": {"method": "A learned potential's quench, last relaxed in r²SCAN+rVV10 by our DFT code.", "cubic_cell_side_angstrom": 14.088, "positions_angstrom": {"Ge": [[0.9, 9.39, 4.55], [7.68, 11.23, 3.09], [13.0, 8.07, 1.92], [6.83, 11.52, 11.25], [7.12, 5.67, 3.47], [12.05, 7.53, 12.37], [12.45, 1.88, 10.99], [12.23, 1.45, 0.5], [12.47, 1.83, 7.46], [6.53, 13.34, 2.37], [4.71, 9.43, 8.49], [11.05, 4.84, 11.91], [12.37, 10.72, 10.5], [3.61, 10.32, 11.57]], "S": [[5.94, 4.44, 4.88], [11.27, 6.16, 7.78], [1.3, 2.33, 3.83], [13.58, 2.73, 9.23], [13.64, 2.1, 12.84], [13.32, 13.94, 6.85], [10.03, 9.13, 6.01], [7.93, 3.54, 13.68], [7.07, 1.86, 7.09], [12.0, 2.92, 2.19], [13.58, 8.44, 13.9], [13.05, 5.55, 11.44], [2.84, 3.52, 11.06], [13.73, 0.09, 1.47], [13.62, 6.03, 2.59], [5.63, 5.97, 1.83], [2.17, 6.42, 12.87], [2.48, 7.87, 4.12], [4.68, 12.17, 11.0], [4.76, 10.13, 2.06], [11.15, 5.15, 0.04], [11.79, 13.87, 10.65], [1.96, 13.6, 10.12], [9.47, 6.21, 11.01], [4.51, 7.8, 6.96], [4.47, 2.37, 2.29], [1.86, 10.55, 12.92], [2.79, 9.34, 9.73], [1.32, 11.43, 5.2], [12.45, 10.67, 8.21], [9.02, 4.69, 2.81], [10.79, 8.34, 2.36], [0.02, 9.9, 2.56], [9.88, 11.8, 3.24], [6.71, 3.47, 10.2], [13.59, 8.09, 5.75], [6.97, 10.66, 5.15], [10.33, 1.6, 8.05], [4.89, 6.6, 10.33], [10.13, 10.68, 10.86], [2.56, 0.03, 6.7], [7.67, 6.53, 7.86], [12.56, 3.22, 5.75], [10.44, 2.82, 11.27], [7.83, 7.55, 4.36], [4.38, 11.44, 7.47], [4.85, 8.92, 12.77], [13.01, 8.56, 10.38]], "Sb": [[4.09, 4.52, 3.21], [4.55, 10.81, 4.63], [10.25, 7.05, 4.45], [13.42, 12.61, 12.08], [5.68, 1.25, 13.19], [9.18, 2.78, 6.18], [10.03, 9.88, 13.2], [0.76, 6.21, 4.72], [11.47, 10.74, 4.83], [10.85, 8.44, 8.63], [1.94, 11.98, 7.79], [9.95, 0.11, 13.92], [7.15, 13.67, 6.06], [1.97, 1.58, 1.58], [9.31, 4.96, 8.81], [7.21, 9.57, 9.46], [5.63, 1.2, 10.31], [2.65, 12.95, 2.13], [4.86, 12.82, 0.29], [6.35, 4.87, 12.23], [6.96, 9.33, 1.38], [5.35, 5.71, 8.07], [2.48, 5.91, 10.52], [13.07, 1.42, 3.86], [7.71, 11.54, 13.77], [2.74, 8.52, 14.09], [8.31, 11.98, 8.16], [2.73, 1.29, 8.79], [11.72, 11.91, 0.29], [11.15, 12.66, 7.08], [8.41, 1.14, 2.15], [4.55, 13.7, 4.16], [9.67, 0.35, 4.64], [3.95, 3.55, 13.29], [8.11, 13.74, 10.42], [8.8, 5.62, 0.49]]}}, "density": {"method": "The volume that VASP's r²SCAN+rVV10 gave after the learned potential's quench.", "known_error": "It was about 4% under the measured density in 32 chalcogenide glasses and films.", "g_per_cm3": 4.12}, "thermal_conductivity": {"method": "Calculated by the harmonic theory of Allen and Feldman, in r²SCAN+rVV10 without spin, by our plane-wave PAW DFT code. That relaxed the cell's atoms again at its volume, to 0.003 eV/Å, and found its force constants by perturbation theory, at 300 eV and Γ. They were interpolated to 4×4×4 wavevectors, with the long-ranged forces of the Born charges. A mode's diffusivity sums its couplings to the others by the heat flux, and we gave that sum's delta function a Gaussian's standard deviation of 0.49 meV, which is four spacings of the lower half of the modes. The modes have Bose–Einstein statistics, and the structure is frozen at every temperature. Anharmonicity, the long free paths of sound waves, any electrons' heat and a film's interfaces are left out.", "known_error": "It usually reads low, and it failed its check on changes. For about 35 chalcogenide glasses and films at room temperature, it gave a median of about 0.75 of the measured value, and 0.6 to 1.15 for eight in ten. Most bulk selenides read about 0.7, as did Ge₂Sb₂Te₅, the best-measured film, while one laboratory's films and two Te-rich glasses mostly read high. It followed the changes among bulk Ge–Ga–Se glasses, but among like tellurides it did worse than assuming none. Other temperatures are unchecked, and many such glasses soften or crystallise below 600 K.", "at_300_k_w_per_m_k": 0.16, "along_x_y_and_z_at_300_k_w_per_m_k": [0.139, 0.14, 0.2], "by_temperature_w_per_m_k": {"100 K": 0.136, "150 K": 0.148, "200 K": 0.154, "250 K": 0.158, "300 K": 0.16, "400 K": 0.162, "500 K": 0.163, "600 K": 0.163}}, "dielectric_response": {"method": "Perturbation theory in r²SCAN+rVV10 by our DFT code, on one shifted k-point, with the ions' part from the harmonic modes at Γ. One soft mode can dominate that part in a cell.", "known_error": "These weren't checked against measurements, and defect levels in a quenched cell's gap can inflate them. In 99 chalcogenide cells the electronic constant was a median 6% above that of a method in VASP, and the static one 9%. In this cell, the program warned that the k-points may be too few for this response.", "electronic_dielectric_constant": 9.55, "static_dielectric_constant": 20.0, "mean_born_charges_e": {"Ge": 2.3, "S": -1.99, "Sb": 1.76}}, "run_times": ["r²SCAN+rVV10 relaxation, perturbation theory with a field and Allen–Feldman sums in our DFT code (98 atoms): 858 s on 16 vCPUs (AMD EPYC)."]}